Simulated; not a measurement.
{"series": "Grain boundaries in Pd (fcc): the misorientation of the (113) twin, on other planes through [1-10]", "what_changes": "the plane's inclination to (113)", "about": "These values are gathered from the members' own records, and the series may have further members that aren't given here. A pair of members is compared in the methods that have both. The methods disagree on it if two put it in opposite orders, each by more than any stated margin, and it's otherwise too close to tell if one is within that margin. Signs are counted likewise. A percentage is null where the mean size is within the margin. Agreement between methods doesn't show that they're right.", "quantities": [{"quantity": "the boundary's energy, in J/m²", "methods_and_checks": ["DFT at 0 K in the DFT code, on the lowest form that a search with potentials found, but for any that was set aside. The parted faces keep the boundary's repeat, with no larger reconstruction, and may keep part of the boundary. This sort missed its lab check, of clean boundaries in metals. The median of three of our higher-energy boundaries stood for a polycrystal. The energies were measured hot, and ours are at 0 K. Works of separation are unchecked."], "members": [{"member": "0.0°, Σ11 (113)[1-10] symmetric tilt boundary"}, {"member": "54.7°, Σ11 (441)/(-2-25)[1-10] asymmetric tilt boundary"}, {"member": "70.5°, Σ11 (77-1)/(-5-57)[1-10] asymmetric tilt boundary"}, {"member": "90.0°, Σ11 (332)[1-10] symmetric tilt boundary"}]}, {"quantity": "the work of separation, in J/m²", "methods_and_checks": ["DFT at 0 K in the DFT code, on the lowest form that a search with potentials found, but for any that was set aside. The parted faces keep the boundary's repeat, with no larger reconstruction, and may keep part of the boundary. This sort missed its lab check, of clean boundaries in metals. The median of three of our higher-energy boundaries stood for a polycrystal. The energies were measured hot, and ours are at 0 K. Works of separation are unchecked."], "members": [{"member": "0.0°, Σ11 (113)[1-10] symmetric tilt boundary"}, {"member": "54.7°, Σ11 (441)/(-2-25)[1-10] asymmetric tilt boundary"}, {"member": "70.5°, Σ11 (77-1)/(-5-57)[1-10] asymmetric tilt boundary"}, {"member": "90.0°, Σ11 (332)[1-10] symmetric tilt boundary"}]}, {"quantity": "the excess volume, in Å³/Å²", "methods_and_checks": ["DFT at 0 K in the DFT code, on the lowest form that a search with potentials found, but for any that was set aside. The parted faces keep the boundary's repeat, with no larger reconstruction, and may keep part of the boundary. This sort missed its lab check, of clean boundaries in metals. The median of three of our higher-energy boundaries stood for a polycrystal. The energies were measured hot, and ours are at 0 K. Works of separation are unchecked."], "members": [{"member": "0.0°, Σ11 (113)[1-10] symmetric tilt boundary"}, {"member": "54.7°, Σ11 (441)/(-2-25)[1-10] asymmetric tilt boundary"}, {"member": "70.5°, Σ11 (77-1)/(-5-57)[1-10] asymmetric tilt boundary"}, {"member": "90.0°, Σ11 (332)[1-10] symmetric tilt boundary"}]}]}